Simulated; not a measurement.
{"formula": "C14H14N2S3", "space_group": "P-1", "property": "band gap", "method": {"name": "HSE06, without phonons or spin–orbit coupling, but for the values that name the coupling", "program": "dft", "known_error": ""}, "notes": ["Coordinates of k are in the reciprocal axes of the conventional cell."], "structure": {"cell": {"a": 7.749, "b": 9.475, "c": 10.587, "alpha": 65.81, "beta": 77.78, "gamma": 79.19}, "sites": [["C", "2i", 0.0408, 0.2261, 0.4607], ["C", "2i", 0.047, 0.8138, 0.6197], ["C", "2i", 0.0274, 0.3024, 0.9925], ["C", "2i", 0.0535, 0.6782, 0.4709], ["C", "2i", 0.0937, 0.1437, 0.0504], ["C", "2i", 0.1048, 0.3752, 0.8567], ["C", "2i", 0.2238, 0.7574, 0.6339], ["C", "2i", 0.2212, 0.0965, 0.9587], ["C", "2i", 0.231, 0.623, 0.4835], ["C", "2i", 0.2325, 0.1688, 0.4786], ["C", "2i", 0.2863, 0.8257, 0.1341], ["C", "2i", 0.3116, 0.9412, 0.9863], ["C", "2i", 0.3168, 0.6618, 0.5656], ["C", "2i", 0.4073, 0.2604, 0.2068], ["H", "2i", 0.0127, 0.3546, 0.5919], ["H", "2i", 0.0259, 0.1119, 0.3273], ["H", "2i", 0.0742, 0.6387, 0.9529], ["H", "2i", 0.0471, 0.0639, 0.1545], ["H", "2i", 0.0782, 0.4949, 0.787], ["H", "2i", 0.1611, 0.7758, 0.1586], ["H", "2i", 0.2435, 0.0713, 0.5794], ["H", "2i", 0.2826, 0.8822, 0.2061], ["H", "2i", 0.2888, 0.7875, 0.6992], ["H", "2i", 0.2992, 0.2609, 0.4778], ["H", "2i", 0.3007, 0.5493, 0.4284], ["H", "2i", 0.3937, 0.7308, 0.1544], ["H", "2i", 0.4538, 0.6164, 0.5789], ["H", "2i", 0.4514, 0.6723, 0.9891], ["N", "2i", 0.4063, 0.9145, 0.88], ["N", "2i", 0.4849, 0.7677, 0.9004], ["S", "2i", 0.2579, 0.2506, 0.7991], ["S", "2i", 0.3276, 0.4411, 0.1931], ["S", "2i", 0.3663, 0.09, 0.3555]], "relaxed_in": "r²SCAN+rVV10", "starting_structure": "a measured one from the Crystallography Open Database"}, "values": {"band_gap_eV": 2.86, "gap_type": "indirect", "valence_top_at": "Γ", "conduction_bottom_at": "zone-boundary point k = (0.5, 0.5, 0)", "least_direct_gap_eV": 2.92, "least_direct_gap_at": "zone-boundary point k = (0, 0, 0.5)", "band_gap_with_spin_orbit_eV": 2.85}, "ground_state": {"method": "r²SCAN+rVV10", "program": "dft", "energy_above_hull_meV_per_atom": 211, "band_gap_eV": 2.19, "magnetic_order": "none"}, "notes_on_the_results": {"notes": ["The gap with spin–orbit coupling is HSE06's, less the 0.01 eV that the coupling takes from the gap in r²SCAN on this structure.", "The remaining notes are on the crystal's structure and ground state.", "Its volume ends 7% smaller than in the measured structure from which it began. The calculation leaves out thermal and zero-point expansion."]}, "run_times": {"this_property": ["HSE06 single point with band energies (66 atoms, 18 k-points, bands at 7 k-points): 32 s on 32 vCPUs (AMD EPYC).", "r²SCAN single point, 2 runs (66 atoms): 22 s (18 k-points) and 30 s (60 k-points) on 16 vCPUs (Intel Xeon).", "r²SCAN single point with band energies, 4 runs (66 atoms, 18 k-points): from 12 s (bands at 60 k-points) to 39 s (bands at 65 k-points) on 16 vCPUs, summing to 84 s.", "r²SCAN+SOC single point with band energies (66 atoms, 18 k-points, with a search for the band edges over many further k-points): 35 s on 16 vCPUs (Intel Xeon).", "Together these used 63 vCPU-minutes.", "Of these, the runs added for a study of the band edges with spin–orbit coupling (methods run: r²SCAN, r²SCAN+SOC) used 46 vCPU-minutes.", "A calculation may also rest on runs that weren't added for it."]}}